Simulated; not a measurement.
{"material": "amorphous Al₄₂Si₄₀Hf₁₈ oxide", "family": "amorphous high-κ oxides", "design": {"base": "Al", "second": "Hf", "second_percent": 18, "third": "Si", "third_percent": 40, "fourth": null, "fourth_percent": 0, "nitrogen": 0}, "nominal_atomic_percent": {"Al": 15.05, "Hf": 6.45, "O": 64.16, "Si": 14.34}, "method": "One cell of this glass, which learned potentials quenched from the melt and DFT then relaxed. One cell's values scatter about the glass's. Springs kept the hot anions from pairing. So fast a quench leaves more disorder than a real glass has, and the composition may really crystallise or unmix. VASP then calculated the cells in r²SCAN+rVV10 at one k-point, without spin. A cell counts as relaxed if no force is over 0.15 eV/Å. A learned potential proposes how the ions follow a strain or a field, and directions in which it slides are pinned. That can leave one cell's modulus a fifth too high. The moduli are Voigt's averages, an upper bound. Neighbours are counted within 1.32 times the cation's usual distance to its three nearest anions, and their means are over the cations. The mean bond length averages each kind of bond's median. The formation energy is from the elements' crystals and molecules, whose runs had their own cutoff and k-meshes, with no correction. The electrons' responses are plain r²SCAN's. The spectrum is of independent electrons on a finer mesh, with the empty bands raised by HSE06's shift. Tauc's line is fitted where α is 30,000 to 200,000 per cm, and no gap is given where it ends well below the cells' lowest transitions. The index is at 633 nm, from ε∞ in a finite field, with that spectrum's dispersion.", "check_against_measurements": {"summary": "Against measurements on dense films and bulk glasses of oxides and oxynitrides, this method's mean error, and its root-mean-square error in a change, were: density 1% low and 5% (45 cases); Young's modulus 18% low and 21% (29 cases); index 1% high and 3% (34 cases); dielectric constant κ 3% low and 37% (76 cases); Tauc gap 13% low and 23% (31 cases, and 1 with no value). Over amorphous materials of all sorts, they were 1% high and 2% for 50 bond lengths, and 1% high and 13% for 53 coordination numbers. No formation energy or thermal conductivity was compared.", "properties": {"density": {"bar": "met", "least_change_taken_as_resolved": "12%"}, "Young's modulus": {"bar": "missed, with an error in a change of 21% (23% among films), against a bar of 11% and 64% for predicting no change", "least_change_taken_as_resolved": "26%"}, "refractive index": {"bar": "missed, with an error in a change of 4.1% among films, against a bar of 3.5% and 19% for predicting no change", "least_change_taken_as_resolved": "7%"}, "dielectric constant κ": {"bar": "missed, with an error in a change of 37% (45% among films), against a bar of 15% and 90% for predicting no change", "least_change_taken_as_resolved": "57%"}, "Tauc gap": {"bar": "missed, with an error in a change of 23%, against a bar of 9% and 39% for predicting no change", "least_change_taken_as_resolved": "26%"}, "mean bond length": {"bar": "missed, with an error in a change of 2.7% among films, against a bar of 2% and 22% for predicting no change", "least_change_taken_as_resolved": "4%"}, "mean coordination number": {"bar": "missed, with an error in a change of 13% (15% among films), against a bar of 10% and 69% for predicting no change", "least_change_taken_as_resolved": "17%"}}}, "atoms_in_the_cell": {"Al": 16, "Hf": 6, "O": 66, "Si": 15}, "density_g_per_cm3": 3.775, "youngs_modulus_gpa": 97.944, "mean_coordination": 4.486, "mean_bond_length_angstrom": 1.792, "formation_energy_ev_per_atom": -3.152, "bulk_modulus_gpa": 69.198, "shear_modulus_gpa": 38.74, "failures": [], "structure_from_the_learned_potential": {"cubic_cell_side_angstrom": 10.986, "positions_angstrom": {"Al": [[7.027, 5.762, 3.53], [0.31, 9.829, 4.289], [4.595, 5.983, 8.749], [3.887, 4.544, 10.885], [5.37, 7.192, 1.025], [10.623, 0.259, 9.797], [0.405, 7.501, 8.342], [2.427, 0.442, 10.771], [10.851, 2.297, 0.799], [0.608, 6.576, 5.04], [6.657, 6.218, 6.763], [6.442, 8.342, 9.349], [2.089, 1.224, 2.754], [0.595, 10.035, 7.016], [8.08, 2.194, 9.119], [9.473, 7.97, 3.152]], "Hf": [[2.942, 9.356, 2.074], [8.498, 0.078, 2.332], [1.972, 4.804, 8.048], [8.92, 7.767, 10.741], [8.96, 1.136, 5.914], [2.661, 7.975, 6.573]], "O": [[6.869, 7.667, 10.917], [2.862, 1.897, 4.104], [4.851, 3.367, 0.724], [0.676, 0.376, 8.241], [9.683, 3.005, 6.108], [7.026, 2.215, 1.954], [0.165, 5.489, 8.83], [8.22, 10.615, 6.977], [1.599, 8.844, 8.039], [7.359, 10.162, 0.997], [3.024, 1.104, 9.299], [9.152, 0.927, 9.351], [6.209, 6.221, 2.148], [4.863, 9.095, 1.074], [8.844, 6.072, 3.344], [10.57, 10.965, 5.668], [5.416, 0.779, 0.513], [10.773, 7.974, 4.342], [1.223, 8.358, 1.606], [0.214, 7.649, 10.102], [2.478, 4.877, 3.007], [7.863, 8.434, 3.566], [9.274, 3.496, 2.956], [4.357, 8.889, 6.337], [9.626, 1.266, 1.425], [5.747, 9.857, 9.736], [1.416, 10.623, 3.148], [9.814, 9.942, 3.208], [6.54, 6.776, 5.024], [3.693, 4.427, 9.107], [1.168, 2.697, 2.02], [5.186, 5.215, 6.947], [4.6, 2.968, 5.716], [1.515, 9.431, 5.626], [9.595, 7.778, 1.472], [6.973, 4.045, 3.979], [2.229, 4.571, 0.435], [3.726, 7.192, 2.332], [2.682, 4.585, 6.243], [8.114, 1.428, 4.051], [10.891, 5.087, 4.576], [8.128, 8.697, 8.91], [1.317, 2.973, 8.361], [0.847, 6.68, 6.786], [3.108, 6.679, 8.103], [10.225, 8.856, 7.551], [7.684, 2.359, 7.344], [6.298, 9.66, 4.963], [10.424, 3.661, 10.832], [4.44, 5.423, 4.446], [2.539, 1.397, 6.678], [9.013, 5.893, 10.204], [6.937, 2.6, 10.297], [8.019, 5.147, 6.77], [4.637, 0.462, 5.528], [3.894, 9.58, 3.793], [7.927, 8.104, 6.399], [6.015, 7.039, 8.261], [4.65, 6.181, 10.629], [0.072, 5.102, 2.009], [10.402, 9.787, 10.786], [3.006, 0.462, 1.439], [2.111, 9.683, 10.757], [9.116, 3.749, 8.692], [2.345, 6.949, 4.639], [0.783, 1.165, 10.794]], "Si": [[10.01, 4.924, 3.251], [7.142, 8.313, 4.947], [8.629, 9.158, 7.447], [6.021, 2.291, 0.589], [0.749, 8.837, 0.134], [3.611, 1.699, 5.488], [4.706, 9.91, 5.129], [8.625, 3.723, 7.089], [5.861, 10.217, 0.322], [4.233, 4.524, 5.798], [10.007, 4.729, 9.74], [1.513, 4.365, 1.84], [1.957, 1.515, 8.177], [3.307, 6.168, 3.52], [7.781, 2.898, 3.241]]}}, "structure_relaxed_by_dft": {"cubic_cell_side_angstrom": 10.944, "positions_angstrom": {"Al": [[6.988, 5.721, 3.521], [0.331, 9.793, 4.286], [4.587, 5.946, 8.7], [3.86, 4.521, 10.826], [5.33, 7.157, 1.027], [10.565, 0.249, 9.765], [0.403, 7.463, 8.322], [2.419, 0.441, 10.737], [10.791, 2.289, 0.801], [0.627, 6.533, 5.025], [6.647, 6.237, 6.728], [6.399, 8.315, 9.312], [2.085, 1.24, 2.744], [0.604, 9.989, 7.001], [8.029, 2.181, 9.068], [9.464, 7.949, 3.142]], "Hf": [[2.929, 9.328, 2.069], [8.46, 0.046, 2.33], [1.952, 4.797, 8.002], [8.864, 7.766, 10.714], [8.94, 1.136, 5.895], [2.671, 7.944, 6.555]], "O": [[6.817, 7.647, 10.885], [2.855, 1.926, 4.086], [4.811, 3.355, 0.733], [0.667, 0.366, 8.225], [9.662, 3.004, 6.072], [6.987, 2.2, 1.956], [0.146, 5.474, 8.792], [8.175, 10.571, 6.933], [1.6, 8.805, 8.023], [7.348, 10.1, 0.957], [3.014, 1.104, 9.267], [9.103, 0.909, 9.281], [6.192, 6.181, 2.129], [4.839, 9.069, 1.074], [8.801, 6.058, 3.356], [10.541, 10.908, 5.659], [5.397, 0.774, 0.516], [10.745, 7.938, 4.349], [1.224, 8.298, 1.637], [0.223, 7.595, 10.081], [2.47, 4.86, 2.976], [7.857, 8.451, 3.533], [9.242, 3.482, 2.926], [4.385, 8.834, 6.334], [9.573, 1.246, 1.42], [5.689, 9.825, 9.68], [1.435, 10.592, 3.146], [9.818, 9.904, 3.186], [6.504, 6.769, 4.977], [3.685, 4.388, 9.048], [1.149, 2.699, 2.013], [5.172, 5.224, 6.906], [4.604, 2.951, 5.722], [1.54, 9.395, 5.614], [9.592, 7.73, 1.469], [6.96, 4.014, 3.999], [2.199, 4.56, 0.4], [3.728, 7.162, 2.305], [2.669, 4.571, 6.197], [8.101, 1.403, 4.036], [10.86, 5.048, 4.564], [8.085, 8.682, 8.884], [1.288, 2.97, 8.335], [0.862, 6.637, 6.767], [3.091, 6.649, 8.089], [10.187, 8.809, 7.52], [7.643, 2.356, 7.294], [6.293, 9.655, 4.933], [10.363, 3.656, 10.805], [4.45, 5.381, 4.401], [2.504, 1.394, 6.647], [8.944, 5.893, 10.151], [6.913, 2.604, 10.265], [7.999, 5.152, 6.731], [4.604, 0.457, 5.519], [3.892, 9.513, 3.79], [7.884, 8.057, 6.377], [5.993, 7.017, 8.23], [4.62, 6.153, 10.577], [0.062, 5.117, 1.995], [10.346, 9.729, 10.746], [3.009, 0.484, 1.439], [2.094, 9.642, 10.751], [9.066, 3.734, 8.656], [2.36, 6.917, 4.622], [0.768, 1.153, 10.761]], "Si": [[9.968, 4.912, 3.242], [7.123, 8.298, 4.907], [8.592, 9.122, 7.42], [5.991, 2.287, 0.594], [0.735, 8.775, 0.165], [3.592, 1.701, 5.475], [4.699, 9.867, 5.122], [8.592, 3.722, 7.048], [5.835, 10.175, 0.308], [4.228, 4.507, 5.768], [9.941, 4.722, 9.706], [1.492, 4.362, 1.813], [1.935, 1.514, 8.152], [3.311, 6.138, 3.494], [7.756, 2.872, 3.234]]}}, "run_times": ["melt and quench on the learned potential PET-MAD-S 1.6 (with VASP's single points, to correct its pressure), 6 runs (98 to 103 atoms): 5,504 to 9,118 s each on 4 vCPUs (AMD EPYC, Intel Xeon).", "r²SCAN+rVV10 relaxation in VASP, 6 runs (98 to 103 atoms): 236 to 571 s each on 16 vCPUs (AMD EPYC, Intel Xeon).", "r²SCAN response to a field in VASP, 4 runs (98 to 103 atoms): 658 to 3,553 s each on 16 vCPUs (AMD EPYC, Intel Xeon).", "r²SCAN+rVV10 force constants in VASP, 4 runs (98 to 103 atoms): 402 to 688 s each on 16 vCPUs (AMD EPYC).", "r²SCAN+rVV10 elastic constants in VASP, 6 runs (98 to 103 atoms): 611 to 1,665 s each on 16 vCPUs (AMD EPYC, Intel Xeon).", "HSE06 levels in VASP, 4 runs (98 to 103 atoms): 137 to 180 s each on 16 vCPUs (AMD EPYC, Intel Xeon).", "r²SCAN optical spectrum in VASP, 4 runs (98 to 103 atoms): 366 to 542 s each on 16 vCPUs (AMD EPYC, Intel Xeon)."]}